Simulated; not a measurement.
{"formula": "LiNiMnO4", "space_group": "Imma", "property": "magnetic ground state among collinear orders", "method": {"name": "r²SCAN+U (U = 2.4 eV on Ni and 1.7 eV on Mn)", "program": "dft", "known_error": "On oxides and halides with a U in our tests, it told rightly whether a magnet has a net moment or is an antiferromagnet in 158 of 184, missed measured ordered moments by 0.3 μB on average, and gave an order to 10 of 11 that really have none. Its competing phases and elements may have used any of our builds. Put on one zero, their energies agreed within 0.13 meV per atom in nine of ten, but about one magnetic run in fifty ended in another state."}, "notes": ["The moments are spins alone, and a site's is that within a sphere whose radius is about 0.4 of its atom's shortest bond.", "A label such as O1 counts that element's sites, in the structure's order.", "In our tests on oxides, the gap in r²SCAN with a U missed measured ones by 0.5 eV on average, and was about as often too wide as too narrow."], "caution": "Some of these results are doubtful; see the notes after them.", "values": {"magnetic_order": "ferromagnetic", "kind_of_order_is_decided_in_this_method": true, "net_moment_μB_per_formula_unit": 4.0, "magnetisation_T": 0.7, "site_moments_μB": {"Ni": 1.02, "Mn": 2.64, "O1": -0.11, "O2": 0.07}, "list_of_orders": [{"order": "parallel spins", "energy_meV_per_magnetic_atom": 0}, {"order": "spins opposed in none of the Ni–Ni pairs at 2.81 Å and half of the Mn–Mn pairs at 2.83 Å", "energy_meV_per_magnetic_atom": 5.4}, {"order": "spins opposed in half of the Ni–Ni pairs at 2.81 Å and half of the Mn–Mn pairs at 2.83 Å", "energy_meV_per_magnetic_atom": 6.3}, {"order": "spins opposed in all of the Ni–Ni pairs at 2.81 Å and all of the Mn–Mn pairs at 2.83 Å", "energy_meV_per_magnetic_atom": 9.4}, {"order": "Mn opposed to Ni", "energy_meV_per_magnetic_atom": 15.5}]}, "structure": {"cell": {"a": 5.625, "b": 5.666, "c": 8.409}, "sites": [["Li", "4e", 0, 0.25, 0.6341], ["Ni", "4c", 0.25, 0.25, 0.25], ["Mn", "4a", 0, 0, 0], ["O", "8h", 0, 0.0279, 0.2271], ["O", "8i", 0.224, 0.25, -0.0002]], "relaxed_in": "r²SCAN+U (U = 2.4 eV on Ni and 1.7 eV on Mn)", "starting_structure": "a calculated one from the Materials Project"}, "ground_state": {"method": "r²SCAN+U", "program": "dft", "energy_above_hull_meV_per_atom": 10}, "notes_on_the_results": {"notes": ["By their coarse meshes of k-points, the list's energies can be several meV off.", "This is the lowest state found from 19 collinear starts. The list's distances and energies, per Ni or Mn atom, are from rougher runs with fewer k-points, on the structure relaxed from parallel spins. With the two compared states relaxed and with the full k-points, the best other state lies 4.5 meV per Ni or Mn atom higher. The gap depends on the magnetic order: on the k-points of the final runs in r²SCAN+U, an order with opposed spins at +4.5 meV per Ni or Mn atom has a gap about 0.3 eV wider than the given order's. The list leaves out further states, from +6.7 up.", "The electrons with a U may settle in several states, and this is the lowest that a search found in this cell."]}}